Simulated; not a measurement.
{"formula": "Cs3NaHg2Cl8", "space_group": "P-3m1", "property": "band gap", "method": {"name": "HSE06, without phonons or spin–orbit coupling, but for the values that name the coupling", "program": "dft"}, "notes": ["The change that spin–orbit coupling makes to the gap is from HSE06 made self-consistent with it."], "values": {"band_gap_eV": 4.18, "gap_type": "direct", "valence_top_at": "Γ", "conduction_bottom_at": "Γ", "least_direct_gap_eV": 4.18, "band_gap_with_spin_orbit_eV": 4.13, "least_direct_gap_with_spin_orbit_eV": 4.13}, "structure": {"cell": {"a": 7.347, "c": 9.777}, "sites": [["Cs", "1a", 0, 0, 0], ["Cs", "2d", "1/3", "2/3", 0.392], ["Na", "1b", 0, 0, 0.5], ["Hg", "2d", "1/3", "2/3", 0.8116], ["Cl", "2d", "1/3", "2/3", 0.0562], ["Cl", "6i", 0.1612, 0.8388, 0.6814]], "relaxed_in": "r²SCAN+rVV10", "starting_structure": "a calculated one from the Alexandria database"}, "ground_state": {"method": "r²SCAN+rVV10", "program": "dft", "energy_above_hull_meV_per_atom": 39, "band_gap_eV": 3.3, "band_gap_with_spin_orbit_eV": 3.25, "magnetic_order": "none"}, "notes_on_the_results": {"on_the_method": {"known_error": "In our tests on ten ionic halides to which it gave 4 to 6 eV, HSE06 was 1.1 to 2.6 eV narrower than the measured band gap."}}, "run_times": {"this_property": ["HSE06 single point with band energies (14 atoms, 18 k-points, bands at 2 k-points): 26 s on 16 vCPUs (Intel Xeon).", "HSE06 single point (14 atoms, 9 k-points): 9 s on 16 vCPUs (Intel Xeon).", "HSE06+SOC single point (14 atoms, 9 k-points): 33 s on 16 vCPUs (AMD EPYC).", "Together these used 18 vCPU-minutes."]}}